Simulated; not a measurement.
{"formula": "YPO4", "space_group": "I4_1/amd", "property": "point defect", "of": {"defect": "Zr on Y's site"}, "method": {"name": "HSE06 supercell at one k-point, with the atoms held where r²SCAN left them after a search in PBEsol, and corrected for its size, with a higher spin's energy counted from its closed shell's by a second code", "program": "VASP 6.6.1, with our DFT code for the band gap and the permittivities, our DFT code for the energy of a higher spin against its closed shell, and pydefect 0.10.1 for the correction", "known_error": "Twenty donors' levels were 0.13 eV from measured ones on average, but the eight deeper than 0.1 eV were 0.3 off and the worst 1.2. None of those checks against measurement had a state whose energy was counted from its closed shell's by a second code, as one is here."}, "notes": ["Charges from +1 to −1 were calculated, in a supercell of 72 atoms whose images lie 9.8 Å apart. There, at one mean-value k-point, away from Γ, VASP relaxed ten defect structures with PBEsol, and then, with r²SCAN, the best at each charge that the defect held. A relaxation stops, often at its first step in the second functional, once it is predicted to gain under 4 meV more in the first or 8 meV in the second, and that gain is counted. One that runs out of steps may have up to 50 meV left. The size correction (after Kumagai and Oba) uses a static permittivity of 8.2 to 9.3 by axis.", "Where Zr has a partly filled d or f shell, its levels are less sure, since its structures and spins come from semilocal functionals, and a hybrid too can misplace such a shell.", "The remaining notes are on the crystal's structure and ground state.", "The gap in r²SCAN is typically 20 to 30% too narrow, by our tests."], "caution": "Some of these results are doubtful; see the notes after them.", "structure": {"origin_choice": 2, "cell": {"a": 6.904, "c": 6.026}, "sites": [["Y", "4a", 0, 0.75, 0.125], ["P", "4b", 0, 0.25, 0.375], ["O", "16h", 0, 0.0754, 0.2157]], "relaxed_in": "r²SCAN", "starting_structure": "a measured one from the Crystallography Open Database"}, "values": {"host_band_gap_eV": 7.82, "stable_charges": [1, 0, -1], "transition_levels": [{"charges": "+1/0", "above_valence_band_eV": 5.06, "below_conduction_band_eV": 2.77}, {"charges": "0/-1", "above_valence_band_eV": 7.22, "below_conduction_band_eV": 0.61}]}, "ground_state": {"method": "r²SCAN", "program": "our DFT code", "energy_above_hull_meV_per_atom": 0, "magnetic_order": "none"}, "notes_on_the_results": {"notes": ["VASP then ran HSE06 on three of the defect's structures and on the perfect cell, with the atoms held. Those are the states that were stable in r²SCAN or might become so, with any other spin that lay lowest in PBEsol but that neither of the two could hold, and the hybrid hasn't tested any other charge. The valence-band top is the perfect cell's highest level, moved by r²SCAN's step from its k-point to the true top, and the gap of 7.8 eV is HSE06's by our DFT code.", "As the Fermi level rises through the gap, the defect's charge goes from +1 to 0, then −1. (+1/0) lies 5.06 eV above the valence-band top and 2.77 eV below the conduction-band bottom. (0/−1) lies 7.22 eV above the valence-band top and 0.61 eV below the conduction-band bottom.", "At a charge of +1, it has 8 O at 2.21 to 2.27 Å, where Y had 8 O at 2.31 to 2.38 Å. At a charge of 0, with one unpaired electron and 97% of the atoms' spin on one Zr, it has 8 O at 2.30 to 2.32 Å, where Y had 8 O at 2.31 to 2.38 Å. At a charge of −1, with two unpaired electrons and 69% of the atoms' spin on one Zr, it has 8 O at 2.22 to 2.63 Å, where Y had 8 O at 2.31 to 2.38 Å, and lies 0.3 Å off the site.", "Where a closed shell's last filled and first empty orbitals lay close in energy and were at least partly localised, our DFT code relaxed it in r²SCAN both without spin and as a triplet. For the charge of −1, where they lay 0.29 eV apart, the triplet was then relaxed in VASP too, and there it lies 0.48 eV lower than the closed shell, and so takes its place. Our DFT code then ran HSE06 on both spins, each held at its own structure in r²SCAN. The higher spin's energy is VASP's for the closed shell plus our DFT code's difference, and its atoms' spins are our DFT code's, by Hirshfeld's partition. In HSE06 the triplet at −1 is 0.51 eV lower than the closed shell, and takes its place. No state with opposed spins and no net moment was sought.", "Each charge's spin was chosen at a k-point that splits degenerate levels, and in PBEsol unless another came close there or a triplet was run as above, so a higher one may be the true one. Only the nearest neighbours are listed, so longer bonds may be left out.", "In the study in r²SCAN, the last electron at a charge of −1 is bound hardly more deeply, if at all, than one that traps itself in the perfect crystal, which gains 0.53 eV with its self-interaction avoided. So it may belong or pass to the host, and that charge may not be stable. HSE06 often makes so wide a gap too narrow, by a few tenths of an eV or, in the widest, by over 2 eV, so levels may lie further from one edge or both than is given, and one just inside the true gap may be missed.", "The remaining notes are on the crystal's structure and ground state.", "Learned potentials relaxed some other structures of this formula and put them higher, and DFT didn't calculate them, so one may still be lower."]}, "run_times": {"this_property": ["Our DFT code, r²SCAN single point (12 atoms, 4×4×4 k-mesh): 6 s on 4 vCPUs (AMD EPYC).", "Our DFT code, HSE06 single point with band energies (12 atoms, 32 k-points, bands at 3 k-points): 19 s on 16 vCPUs (AMD EPYC).", "Our DFT code, r²SCAN single point with band energies (12 atoms, 5×5×5 k-mesh, bands at 4 k-points): 7 s on 4 vCPUs (AMD EPYC).", "Our DFT code, r²SCAN DFPT Γ-point phonons, permittivity and Born charges with their ground state (12 atoms, 4×4×4 k-mesh, further k-points of its own for the field's response): 24 s on 16 vCPUs (Intel Xeon).", "pydefect, finite-size charge corrections, 15 runs: 2 to 3 s each on 4 vCPUs, summing to 38 s.", "Our DFT code, r²SCAN relaxation of a supercell's atoms, to compare its spins, 2 runs (72 atoms, 1 k-point): 66 s (2 steps) and 14 min (spin-polarised, 10 steps) on 4 vCPUs (Intel Xeon).", "Our DFT code, HSE06 single point of a supercell, to compare its spins, 2 runs (72 atoms, 1 k-point): 4.3 min and 5.0 min (spin-polarised) on 4 vCPUs (Intel Xeon).", "Its runs, timed or not, include those on the perfect crystal, and the semilocal search for the defect's structures."]}}